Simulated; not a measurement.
{"formula": "VMn3Ru4", "space_group": "Pmmm", "property": "magnetic moments under pressure", "method": {"name": "r²SCAN, from cells of slightly less and more volume with the shape and atoms relaxed, at 0 K", "program": "dft", "known_error": "In our tests of r²SCAN on three strongly magnetic metals, the net moment's fall with pressure was within 12% of the measured one in two of them, but three times too small in YFe₂, and in 29 crystals whose d ln m/d ln V was 1 or more, another meta-GGA found no magnetic order in half, and typically differed by a factor of two in the rest."}, "notes": ["r²SCAN can give V, Cr or Mn moments that are too large, or that the real metal lacks, and may then make it far too soft. In one test, on ten metals in which a third or more of the atoms were of those elements and had at least 1 μB, three bulk moduli were 24 to 43% below the measured ones, and the rest within 18%.", "The remaining notes are on the crystal's structure and ground state.", "r²SCAN can give a metal moments that are too large, or that the real one lacks, and can choose the wrong order.", "r²SCAN's large moments on Mn made several metals' volumes over 5% too large in our tests."], "structure": {"cell": {"a": 3.014, "b": 4.228, "c": 8.446}, "sites": [["V", "1a", 0, 0, 0], ["Mn", "1c", 0, 0, 0.5], ["Mn", "2r", 0, 0.5, 0.2524], ["Ru", "1f", 0.5, 0.5, 0], ["Ru", "1h", 0.5, 0.5, 0.5], ["Ru", "2s", 0.5, 0, 0.2411]], "relaxed_in": "r²SCAN", "starting_structure": "a calculated one from the Alexandria database"}, "values": {"log_moment_slope_with_log_volume": 0.89, "hydrostatic_bulk_modulus_GPa": 216}, "ground_state": {"method": "r²SCAN", "program": "dft", "energy_above_hull_meV_per_atom": 0, "magnetic_order": "ferromagnetic"}, "notes_on_the_results": {"notes": ["With 2% less and more volume (steps of 0.02 in ln V), and the shape and atoms relaxed, in the same magnetic order, the pressure changes by +4.54 and −4.11 GPa, which is a bulk modulus of 216 GPa. Each 1% of volume changes a by 0.31%, b by 0.35% and c by 0.34%.", "The integral of the spin density's size, which is 1.54 μB per atom, changes by −1.75% when squeezed and by +1.82% when stretched, so d ln m/d ln V is 0.89. The net moment changes by −0.041 and +0.040 μB per formula unit."]}, "run_times": {"this_property": ["r²SCAN relaxation in a fixed cell, 6 runs (8 atoms, 800 k-points, spin-polarised): from 15 s (2 steps) to 61 s (3 steps) on 16 vCPUs, summing to 3.4 min."]}}